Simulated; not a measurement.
{"formula": "Mn3Te2Se2", "space_group": "C2/m", "property": "orbital make-up of the electronic states", "method": {"name": "r²SCAN, with Löwdin's projections of the states", "program": "our DFT code", "known_error": "In our tests on 61 crystals, our DFT code and VASP agreed within 0.05 eV on a centre and 1 point on a share nine times in ten, but another choice of orbitals often changes a share by 10 to 60% of itself, and typically moves a centre by 0.1 eV, or by 0.3 for an early metal's d and 0.7 for a metal's p."}, "notes": ["Our DFT code projects the states on free atoms' orbitals, made orthogonal by Löwdin's method, and our own script averages over energy, so counts and shares are approximate.", "A shell's centre is the mean energy of the middle 80% of its filled states, over all its element's atoms, and its marks are the means around their 10% and 90% points. Its count includes its share of the bonds, so a formally empty shell has one too.", "Energies are from the Fermi level, and states are counted down to −12 eV, or −17 for Te 5s, Te 5p and Se 4p. A shell may have gaps between its marks, so its centre is a mean and needn't be a level. Weight in a distant band can pull a mark far out, and the centre too.", "Densities of states are of both spins, and are converged to about 5%, except beside narrow peaks and in dips. Those at the Fermi level are averaged over about 0.1 eV, so beside a steep edge they take in its tail.", "The rest of the states lies in shells that aren't named, such as most elements' outer s, or in no orbital, as between the atoms. Most metals' empty p shells aren't projected on, so their neighbours' counts and shares take in part of that weight.", "These states are calculated without spin–orbit coupling, which would split Se 4p and Te 5p.", "The remaining notes are on the crystal's structure and ground state.", "Without a U, r²SCAN can turn an insulating sulfide or selenide with moments into a metal, as r²SCAN did GaV₄S₈ in our tests, though most such metals had no gap in HSE06 either.", "r²SCAN can give a metal moments that are too large, or that the real one lacks, and can choose the wrong order.", "r²SCAN's large moments on Mn made several metals' volumes over 5% too large in our tests."], "caution": "The crystal's structure or ground state is in some doubt; see the notes after the results.", "structure": {"cell": {"a": 14.107, "b": 3.979, "c": 6.631, "beta": 118.61}, "sites": [["Mn", "2a", 0, 0, 0], ["Mn", "4i", 0.2671, 0, 0.2115], ["Te", "4i", 0.3642, 0, 0.6962], ["Se", "4i", 0.119, 0, 0.8006]], "relaxed_in": "r²SCAN", "starting_structure": "a calculated one from the Alexandria database"}, "values": {"filled_shells": {"Mn 3d": {"electrons_per_atom": 5.4, "centre_eV": -3.37, "lower_mark_eV": -4.6, "upper_mark_eV": -1.5}, "Te 5s": {"electrons_per_atom": 1.9, "centre_eV": -11.35, "lower_mark_eV": -12.0, "upper_mark_eV": -8.5}, "Te 5p": {"electrons_per_atom": 4.6, "centre_eV": -2.93, "lower_mark_eV": -5.2, "upper_mark_eV": -0.7}, "Se 4p": {"electrons_per_atom": 4.8, "centre_eV": -3.16, "lower_mark_eV": -5.1, "upper_mark_eV": -1.0}}, "states_at_the_fermi_level_per_eV_per_atom": 0.43, "mean_states_per_eV_per_atom_in_ranges_from_the_fermi_level": {"−1.5 to 0 eV": 0.51, "−0.3 to 0 eV": 0.55, "0 to 0.3 eV": 0.29, "0 to 1.5 eV": 0.3}, "shares_at_the_fermi_level_percent": {"Te 5p": 43, "Mn 3d": 28, "Se 4p": 24, "Te 5s": 1, "the rest": 5}, "states_at_the_fermi_level_per_eV_per_atom_of_its_element": {"Mn 3d": 0.28, "Te 5s": 0.008, "Te 5p": 0.65, "Se 4p": 0.36}}, "ground_state": {"method": "r²SCAN", "program": "our DFT code", "energy_above_hull_meV_per_atom": 68, "magnetic_order": "antiferromagnetic"}, "notes_on_the_results": {"notes": ["Within 1.5 eV of the Fermi level the density of states, per eV and atom and averaged over about 0.1 eV, is highest (0.68) at −1.30 eV. Within 1.5 eV of the Fermi level it is lowest (0.13) at +1.20 eV.", "The remaining notes are on the crystal's structure and ground state.", "Against the structure on which the magnetic orders were first compared, the lowest one's relaxation strains the crystal by up to 3.5% and shifts atoms by up to 0.12 Å."]}, "run_times": {"this_property": ["Our DFT code, r²SCAN single point with density of states (14 atoms, 9×9×9 k-mesh, 17×17×17 k-mesh for the density of states, spin-polarised): 9.8 min on 16 vCPUs (Intel Xeon)."]}}